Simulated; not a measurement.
{"formula": "BeI2", "space_group": "Ibam", "property": "point defect", "of": {"defect": "Al on Be's site"}, "method": {"name": "r²SCAN+rVV10 supercell at one k-point, searched from several starting structures in PBEsol, corrected for its size, and set against HSE06's band edges", "program": "VASP 6.6.1, with our DFT code for the band edges and the permittivity, and pydefect 0.10.1 for the correction"}, "notes": ["Charges from +1 to −1 were calculated, in a supercell of 48 atoms whose images lie 12.0 Å apart. There, at one mean-value k-point, away from Γ, VASP relaxed eleven defect structures with PBEsol, and then, with r²SCAN+rVV10, the best at each charge that the defect held. A relaxation stops, often at its first step in the second functional, once it is predicted to gain under 4 meV more in the first or 8 meV in the second, and that gain is counted. One that runs out of steps may have up to 50 meV left. The size correction (after Kumagai and Oba) uses a static permittivity of 4.0 to 6.1 by axis.", "The remaining notes are on the crystal's structure and ground state.", "A real form can lie above another if it is made at high pressure or temperature. DFT can also misrank two forms, as r²SCAN puts rutile above anatase, and hcp Co above bcc.", "The gap of a halide in r²SCAN+rVV10 is typically 25 to 35% too narrow, by our tests.", "With spin–orbit coupling a gap in r²SCAN+rVV10 is usually too narrow, so it needn't be nearer the real one than the gap without."], "caution": "Some of these results are doubtful; see the notes after them.", "values": {"host_band_gap_eV": 4.78, "stable_charges": [1, 0, -1], "transition_levels": [{"charges": "+1/0", "above_valence_band_eV": 2.93, "below_conduction_band_eV": 1.85}, {"charges": "0/-1", "above_valence_band_eV": 3.15, "below_conduction_band_eV": 1.63}], "formation_energy_with_fermi_level_at_valence_band_top_eV": {"+1": -1.35, "0": 1.58, "-1": 4.72}, "formation_energy_with_fermi_level_in_mid_gap_eV": 1.04, "growth_for_these_energies": {"chemical_potentials_from_elements_at_0_K_eV": {"Al": -0.07, "Be": 0.0}, "in_equilibrium_with": ["elemental Be", "solid AlI₃ from the Materials Project"]}, "unpaired_electrons": {"+1": 0, "0": 1, "-1": 0}, "capture_of_a_carrier": {"charge_before": 0, "captures": "hole", "zero_phonon_line_eV": 2.93, "relaxation_energy_eV": 1.04, "mean_phonon_energy_meV": 18, "huang_rhys_factor": 57.5, "classical_barrier_to_nonradiative_capture_eV": 0.86, "emission_peak_if_radiative_eV": 1.89, "emission_width_at_300_K_eV": 0.56}}, "structure": {"cell": {"a": 5.985, "b": 11.329, "c": 6.01}, "sites": [["Be", "4a", 0, 0, 0.25], ["I", "8j", 0.224, 0.1186, 0]], "relaxed_in": "r²SCAN+rVV10", "starting_structure": "a measured one from the Crystallography Open Database"}, "ground_state": {"method": "r²SCAN+rVV10", "program": "our DFT code", "energy_above_hull_meV_per_atom": 13, "magnetic_order": "none"}, "notes_on_the_results": {"notes": ["Aligned by the mean electrostatic potential, HSE06's valence-band top lies 0.38 eV below r²SCAN+rVV10's, and its conduction-band bottom 0.19 eV above r²SCAN+rVV10's, whose gap is 4.21 eV with the supercell's settings. These values leave out spin–orbit coupling, which narrows the ground state's gap by 0.34 eV. Unless it is said below, a deep level stays put while those edges move, so its depth changes by that edge's shift.", "At a charge of +1, it has 4 I at 2.55 Å, where Be had 4 I at 2.42 Å. At a charge of 0, with one unpaired electron and 62% of the atoms' spin on one Al and one I, it has 4 I at 2.71 to 2.79 Å and 2 Be at 3.12 to 3.25 Å, where Be had 4 I at 2.42 Å and 2 Be at 3.01 Å, and lies 0.5 Å off the site. At a charge of −1, it has 5 I at 2.87 to 3.44 Å and 1 Be at 2.98 Å, where Be had 4 I at 2.42 Å and 1 Be at 3.01 Å (of which 1 I is now 4.89 Å away), and lies 2.2 Å off the site.", "By these energies the crystal can't form from I₂ at 1000 K and 1 bar (−1.06 eV for I), so the growth that needs the least of that gas is taken, whether or not it is the best.", "At a charge of 0 the defect can capture a hole from the valence-band top, which frees 2.93 eV. The atoms then move, by 8.8 amu^½ Å in mass-weighted distance, and give 1.04 eV to phonons, so the emission peaks at 1.89 eV. Of that relaxation, 0.09 eV is the correction for the cell's size, mostly for the ions' polarisation beyond it. The motion and its forces are only those within the cell. By the forces that set off that motion, the phonons' mean energy is 18 meV, and so the Huang–Rhys factor is 58. That makes the band 0.32 eV wide at half its height in the cold, and 0.56 eV at 300 K. The two states' parabolas cross 0.86 eV up, which is the classical barrier to capture without light. Any error in HSE06's gap passes into these energies. Stiff modes rule the phonons' mean energy, so the Huang–Rhys factor is a lower bound. The hole is taken from its band's edge, though by this method it first traps itself in this crystal, by 0.20 eV, which would lower the zero-phonon line by as much. In our tests in GaN, this method's emission peaks were 0.15 to 0.9 eV too low.", "With the Fermi level less than 1.35 eV above the valence-band top, or less than 0.05 eV below the conduction-band bottom, its energy is below zero, so it would form until it had pushed the Fermi level back.", "The charge 0 is stable by only 0.11 eV, which is within this method's error, so it may not be stable at all. At a charge of −1 it has moved so far that it is really an interstitial beside a vacancy. Only the nearest neighbours are listed, so longer bonds may be left out. HSE06 often makes so wide a gap too narrow, by a few tenths of an eV or, in the widest, by over 2 eV, so levels may lie further from one edge or both than is given, and one just inside the true gap may be missed. The edges' error also passes into the formation energies of charged states, and of those with a shallow or localised carrier.", "The remaining notes are on the crystal's structure and ground state.", "The crystal lies 13 meV per atom above another structure of this formula, a measured one (COD 1526855) in space group I4_1/acd."], "on_the_method": {"known_error": "Twenty donors' levels were 0.15 eV from measured ones on average, but the seven deeper than 0.1 eV were 0.4 off and the worst 1.4; formation energies were 0.5 eV off for Schottky and Frenkel pairs, nearly all in halides, and a like calculation of neutral oxygen vacancies was 0.8 eV off."}}, "run_times": {"this_property": ["Our DFT code, r²SCAN single point, 2 runs (6 atoms): 6 s (48 k-points) and 10 s (200 k-points) on 4 vCPUs (AMD EPYC).", "Our DFT code, r²SCAN single point with band energies, 3 runs (6 atoms, 48 k-points): from 6 s (bands at 11 k-points) to 11 s (bands at 77 k-points) on 4 vCPUs (AMD EPYC), summing to 24 s.", "Our DFT code, HSE06 single point with band energies (6 atoms, 32 k-points, bands at 4 k-points): 47 s on 16 vCPUs (Intel Xeon).", "Our DFT code, r²SCAN single point with band energies (6 atoms, 5×5×5 k-mesh, bands at 4 k-points): 6 s on 4 vCPUs (Intel Xeon).", "Our DFT code, r²SCAN DFPT Γ-point phonons, permittivity and Born charges with their ground state (6 atoms, 48 k-points, further k-points of its own for the field's response): 17 s on 16 vCPUs (Intel Xeon).", "pydefect, finite-size charge corrections, 12 runs: 1 to 3 s each on 4 vCPUs (AMD EPYC), summing to 23 s.", "Its runs, timed or not, include those on the perfect crystal, and any on an element, but not those behind its hull of competing phases."]}}